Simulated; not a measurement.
{"material": "amorphous La₂O₃", "defect": "interstitial Au", "method": "These results are calculated by density functional theory, in the hybrid HSE06 unless a key names another functional. The film is modelled by 6 periodic cells, with no surface, which were chosen from 9 for a low energy and a wide gap. First the learned potential PET-MAD-S 1.6 quenched them from the melt at about 400 K/ps, with springs to keep hot anions from pairing. r²SCAN then aged each by keeping whichever of over 100 local disturbances lowered it, and r²SCAN+rVV10 relaxed it to zero stress. Plain r²SCAN then relaxed its atoms once more. Each site is a random hollow of a cell. The film only relaxes about the defect, and isn't melted or annealed with it, so an impurity that was there during growth may be bonded otherwise. The search can move the defect by a bond or more, and to another place at each charge. Our plane-wave PAW DFT code relaxed each charge at fixed volume and spin, first in r²SCAN (500 eV) from distorted starts and from the neighbouring charges' structures, and then in HSE06 (450 eV) from the best of those, at Γ. Spin–orbit coupling and zero-point motion are left out. Charged cells have Kumagai and Oba's correction, and vertical levels that of Gake et al., both in our own code, with the film's dielectric constants from perturbation theory in r²SCAN, at Γ in one to three of its cells.", "known_error": "In our tests, mostly on vacancies, H and main-group guests in oxides and nitrides, a site's thermodynamic level in HSE06 moved by 0.05 eV in VASP at the same structures (root mean square), by 0.2 in a cell four times as large, and by 0.2 with 60% more starts, which moved a mean of six sites by 0.1. Most hardly moved, and a few by 1 eV or more. Those starts moved HSE06's vertical levels by 0.4 eV, and formation energies in both HSE06 and r²SCAN by 0.2, apart from two sites in Si₃N₄. Where we compared them, HSE06's gaps of such cells lay from about 1.5 eV under measured ones (SiO₂ and AlN) to about 1 over (Nb₂O₅), so whether a level near an edge is in a real film's gap isn't settled.", "check_against_measurements": "In HSE06, eleven vertical levels in amorphous oxides were 0.9 eV from measured absorption, photoemission and detrapping energies (root mean square), which misses our bar of 0.6, though an absorption also has the attraction that these leave out. The error in a change was 1.2 eV, against 2.1 for predicting none. HSE06's thermodynamic levels in two silicate glasses failed against redox potentials in melts: under 80% of pairs were in order, and changes were worse than predicting none. A melt compensates each charge and these cells don't, and the errors follow the defect's charge, by about 1 eV for each unit.", "definitions": "A level is the Fermi level at which two relaxed charges are equal in energy, whatever barrier lies between them. A vertical level keeps the atoms of its first charge, and has no attraction between electron and hole. Each method's edges are its own highest filled and lowest empty levels of the same cell with nothing added. They can be tail states, and they and the film's own traps can lie on the miscoordinated atoms that a fast quench leaves. U is the level at which a charge gains an electron less that at which it loses one. It is given only at sites where every carrier is on or beside the defect, and the spin on the Au changes in both steps with no bond between anions made or broken, so its mean needn't be the difference of the mean levels. A carrier counts as spread if under about half of it lies in a sphere of 15 atoms' volume. So small a cell can't hold a shallow, hydrogen-like state. A state with no unpaired electron is spin-restricted. Each method has its own state of each charge, which is the lowest that it found, except that one with a spread carrier has to be 0.7 eV lower to count, and one with a carrier trapped elsewhere 0.5 eV. Charges that weren't tried can be lower, as the film itself can trap further carriers. A bond is any contact within 0.45 Å of the covalent radii's sum that no third atom bridges at over 80°. Formation energies have the Fermi level at the method's own valence edge, and exchange atoms with fcc Au. They leave out what the glass itself gained, where undoing the defect shows a gain. If the Au held all the change, its formal valence would be the charge. An atom's spin or share is that in its Voronoi cell.", "charges_tried": ["+3", "+2", "+1", "0", "−1"], "site": "6 of 6", "place_angstrom": [5.92, 11.31, 3.46], "the_host_cells_atoms_by_number_of_bonds_in_r2scan": {"La": {"5": 3, "6": 23, "7": 14, "8": 2}, "O": {"3": 3, "4": 44, "5": 16}}, "structure_before_relaxing_made_from_the_r2scan_host": {"lattice_angstrom": [[11.763, 0.133, 0.508], [0.148, 12.619, -0.641], [0.507, -0.644, 12.442]], "positions_angstrom": {"La1": [4.9, 6.65, 0.11], "La2": [3.25, 6.05, 3.95], "La3": [11.26, 0.66, 9.32], "La4": [10.27, 8.8, 2.62], "La5": [2.39, 3.33, 6.77], "La6": [8.41, 4.09, 10.87], "La7": [2.24, -0.14, 11.68], "La8": [8.56, 5.63, 2.0], "La9": [11.44, 1.19, 5.77], "La10": [11.15, 10.33, 11.17], "La11": [7.39, 9.09, 0.15], "La12": [10.57, 4.49, 8.13], "La13": [5.77, 4.69, 7.75], "La14": [5.37, 11.52, 13.13], "La15": [9.02, 0.75, 11.76], "La16": [5.88, 3.0, 1.33], "La17": [10.83, 2.67, 1.48], "La18": [8.22, 11.24, 5.18], "La19": [4.63, 0.29, 8.05], "La20": [3.09, 0.0, 4.68], "La21": [10.42, 10.08, 7.62], "La22": [5.29, 2.91, 4.64], "La23": [7.67, 7.21, 9.2], "La24": [2.41, 2.78, 2.23], "La25": [2.46, 9.59, 0.31], "La26": [1.73, 9.49, 4.25], "La27": [8.2, 12.56, 1.99], "La28": [4.46, 2.84, 10.71], "La29": [0.79, 7.15, 7.1], "La30": [11.17, 6.83, 11.3], "La31": [8.42, 7.64, 5.76], "La32": [1.03, 3.37, 10.28], "La33": [7.15, 10.84, 9.11], "La34": [8.69, 2.94, 4.54], "La35": [11.38, 5.59, 4.7], "La36": [5.13, 8.79, 6.54], "La37": [3.19, 6.36, 9.71], "La38": [1.31, 6.09, 0.81], "La39": [11.7, 11.97, 2.15], "La40": [7.97, 1.79, 7.76], "La41": [2.54, 10.24, 7.99], "La42": [5.28, 9.07, 2.79], "O43": [1.47, 4.91, 2.9], "O44": [10.33, 1.34, 3.71], "O45": [7.55, 0.8, 4.77], "O46": [3.27, 7.17, 1.8], "O47": [4.41, 1.22, 3.04], "O48": [1.11, 7.24, 4.57], "O49": [9.79, 9.48, 5.41], "O50": [9.73, 9.42, 0.28], "O51": [0.74, 4.85, 6.16], "O52": [6.69, 0.79, 0.65], "O53": [1.86, 7.25, 11.5], "O54": [3.02, 7.94, 7.86], "O55": [6.02, 2.31, 9.01], "O56": [9.95, 2.95, 6.5], "O57": [3.56, 10.74, 2.41], "O58": [0.97, 1.09, 1.41], "O59": [6.95, 3.37, 6.25], "O60": [11.13, 8.57, 9.47], "O61": [6.77, 7.31, 1.73], "O62": [8.06, 9.31, 7.71], "O63": [3.36, 11.28, 6.01], "O64": [6.32, 3.8, 12.03], "O65": [1.75, 2.03, 4.67], "O66": [10.68, 6.77, 1.2], "O67": [4.11, 1.57, 6.24], "O68": [8.5, 3.43, 0.53], "O69": [10.13, 4.22, 3.13], "O70": [8.18, 4.81, 8.68], "O71": [12.67, 11.51, 9.62], "O72": [6.72, 9.39, 4.86], "O73": [3.74, 2.07, 0.28], "O74": [3.93, 10.87, 11.56], "O75": [0.88, 9.51, 6.49], "O76": [3.46, 4.86, 11.63], "O77": [0.66, 9.4, 2.09], "O78": [10.22, 12.44, 6.68], "O79": [3.91, 8.33, 4.59], "O80": [7.13, 3.88, 3.13], "O81": [4.99, 10.53, 8.24], "O82": [4.28, 4.15, 2.76], "O83": [9.38, 6.87, 3.82], "O84": [7.45, 9.13, 10.51], "O85": [1.0, 11.84, 3.81], "O86": [10.2, 6.61, 6.96], "O87": [9.74, 0.25, 0.97], "O88": [6.65, 10.83, 1.75], "O89": [8.63, 6.46, 11.32], "O90": [9.62, 11.54, 9.63], "O91": [4.85, 8.98, 0.29], "O92": [0.86, 3.81, 0.19], "O93": [3.5, 4.12, 8.79], "O94": [6.42, 6.92, 7.04], "O95": [0.72, 11.12, -0.45], "O96": [9.54, 11.03, 2.99], "O97": [9.22, 2.01, 9.71], "O98": [11.63, 1.48, 11.48], "O99": [3.16, 1.04, 9.76], "O100": [0.98, 5.73, 9.03], "O101": [10.74, 4.51, 10.67], "O102": [6.94, -0.33, 7.74], "O103": [5.66, 6.17, 9.94], "O104": [4.16, 4.63, 5.79], "O105": [12.28, 2.61, 8.56], "Au106": [5.92, 11.31, 3.46]}}, "gap_in_hse06_ev": 4.62, "gap_in_r2scan_ev": 3.64, "levels": [{"charges": "+3/+2", "above_valence_edge_in_hse06_ev": 1.19, "below_conduction_edge_in_hse06_ev": 3.44, "above_valence_edge_in_r2scan_ev": 0.42, "notes_on_hse06": ["Here a carrier lies mainly on the film's atoms beyond the defect's first neighbours at charge +2, in a trap that the film has anyway or that the defect made."]}, {"charges": "+2/+1", "above_valence_edge_in_hse06_ev": 1.01, "below_conduction_edge_in_hse06_ev": 3.62, "above_valence_edge_in_r2scan_ev": 0.33, "notes_on_hse06": ["Here a carrier lies mainly on the film's atoms beyond the defect's first neighbours at charge +2, in a trap that the film has anyway or that the defect made."]}, {"charges": "+1/0", "above_valence_edge_in_hse06_ev": 2.95, "below_conduction_edge_in_hse06_ev": 1.67, "above_valence_edge_in_r2scan_ev": 2.11}, {"charges": "0/−1", "above_valence_edge_in_hse06_ev": 1.85, "below_conduction_edge_in_hse06_ev": 2.77, "above_valence_edge_in_r2scan_ev": 1.1}, {"charges": "+3/+1", "above_valence_edge_in_hse06_ev": 1.1, "below_conduction_edge_in_hse06_ev": 3.53, "above_valence_edge_in_r2scan_ev": 0.38}, {"charges": "+1/−1", "above_valence_edge_in_hse06_ev": 2.4, "below_conduction_edge_in_hse06_ev": 2.22, "above_valence_edge_in_r2scan_ev": 1.6}], "vertical_levels": [{"from_charge": "+3", "to_charge": "+2", "above_valence_edge_in_hse06_ev": 3.61, "below_conduction_edge_in_hse06_ev": 1.02}, {"from_charge": "0", "to_charge": "+1", "above_valence_edge_in_hse06_ev": 0.71, "below_conduction_edge_in_hse06_ev": 3.92}, {"from_charge": "0", "to_charge": "−1", "above_valence_edge_in_hse06_ev": 3.08, "below_conduction_edge_in_hse06_ev": 1.54}, {"from_charge": "−1", "to_charge": "0", "above_valence_edge_in_hse06_ev": 0.55, "below_conduction_edge_in_hse06_ev": 4.07}], "u_by_charge_in_hse06_ev": {"0": -1.1}, "states_in_hse06": [{"charge": "+3", "unpaired_electrons": 0, "carriers": "on or beside the defect", "lowest_of_the_charges_tried_at_fermi_levels": "below 1.10 eV", "formation_energy_in_r2scan_ev": -0.85, "correction_included_in_hse06_ev": 1.14, "bonds_of_the_added_Au": "O at 2.00, O at 2.01, O at 2.02, O at 2.06, La at 3.17 Å", "other_minima": [{"uncorrected_energy_over_this_in_hse06_ev": 0.58, "unpaired_electrons": 2, "carriers": "some trapped elsewhere in the film"}], "unpaired_electrons_tried_in_either_method": [0, 2], "starts": {"HSE06": 2, "r²SCAN": 21}, "largest_force_ev_per_angstrom": 0.016, "relaxed_positions_of_atoms_that_moved_over_0.15_angstrom": {"La4": [10.45, 8.74, 2.5], "La5": [2.56, 3.49, 7.02], "La6": [8.59, 4.15, 10.91], "La9": [11.65, 1.97, 5.86], "La10": [11.17, 10.51, 11.29], "La12": [10.53, 4.71, 8.06], "La13": [5.99, 4.89, 7.44], "La14": [5.39, 11.43, 13.32], "La15": [8.74, 0.72, 11.62], "La17": [10.72, 2.72, 1.27], "La18": [9.93, 11.67, 4.99], "La19": [4.39, 0.11, 8.13], "La20": [2.94, -0.06, 4.8], "La21": [10.45, 9.43, 7.96], "La22": [5.19, 2.72, 4.66], "La27": [8.36, 12.59, 1.95], "La28": [4.63, 2.73, 10.7], "La29": [1.12, 6.92, 6.87], "La31": [8.35, 7.98, 5.66], "La32": [1.03, 3.24, 10.17], "La35": [11.34, 5.53, 4.53], "La36": [4.98, 8.83, 6.56], "La37": [3.34, 6.25, 9.69], "La38": [1.42, 6.01, 0.69], "La39": [11.92, 12.11, 2.24], "La40": [7.78, 1.49, 7.85], "La41": [2.36, 10.06, 8.14], "La42": [5.13, 8.96, 2.8], "O44": [10.12, 1.16, 3.88], "O45": [7.24, 0.72, 4.7], "O46": [3.4, 7.14, 1.72], "O47": [4.26, 1.1, 3.11], "O49": [10.06, 9.52, 5.49], "O51": [0.92, 4.78, 5.91], "O52": [6.69, 0.73, 0.89], "O54": [3.12, 7.82, 7.85], "O55": [6.26, 0.8, 9.53], "O56": [10.16, 3.83, 5.95], "O57": [3.37, 10.75, 2.56], "O58": [0.87, 1.22, 1.31], "O59": [6.94, 3.13, 6.35], "O60": [11.53, 8.66, 9.82], "O63": [3.23, 11.12, 6.11], "O65": [1.92, 2.06, 4.49], "O67": [4.01, 1.49, 6.35], "O71": [12.75, 11.61, 9.73], "O72": [6.55, 9.5, 4.85], "O74": [3.9, 10.93, 11.73], "O75": [0.87, 9.34, 6.58], "O76": [3.6, 4.72, 11.55], "O78": [10.08, 13.36, 6.53], "O84": [7.62, 9.32, 10.57], "O85": [0.6, 11.97, 4.15], "O86": [10.38, 7.0, 7.42], "O87": [9.65, 0.4, 0.82], "O88": [6.63, 10.98, 2.51], "O90": [9.65, 11.57, 9.43], "O91": [5.0, 9.35, 0.5], "O92": [0.73, 3.88, -0.01], "O93": [4.21, 4.08, 8.7], "O94": [6.49, 7.06, 6.88], "O96": [9.85, 11.01, 2.76], "O97": [9.06, 2.07, 9.69], "O98": [11.43, 1.6, 11.32], "O99": [2.98, 1.33, 9.75], "O100": [1.48, 5.21, 8.63], "O101": [10.83, 4.71, 10.5], "O102": [6.81, -0.65, 7.07], "O103": [5.64, 6.57, 10.15], "O105": [12.17, 2.53, 8.22], "Au106": [6.81, 11.46, 4.5]}}, {"charge": "+2", "unpaired_electrons": 1, "carriers": "some trapped elsewhere in the film", "formation_energy_in_r2scan_ev": -0.42, "correction_included_in_hse06_ev": 0.62, "bonds_of_the_added_Au": "O at 2.01, O at 2.02, La at 3.17 Å", "atoms_with_most_spin": [{"atom": "O91", "spin": 0.71, "from_the_added_atom_angstrom": 6.5, "bonds": "La at 2.47, La at 2.49, La at 2.70, La at 2.70 Å"}, {"atom": "O46", "spin": 0.29, "from_the_added_atom_angstrom": 7.0, "bonds": "La at 2.40, La at 2.41, La at 2.71, La at 2.75, La at 2.84 Å"}], "other_minima": [{"uncorrected_energy_over_this_in_hse06_ev": 0.54, "unpaired_electrons": 1, "carriers": "on or beside the defect"}], "unpaired_electrons_tried_in_either_method": [1], "starts": {"HSE06": 3, "r²SCAN": 19}, "largest_force_ev_per_angstrom": 0.024, "relaxed_positions_of_atoms_that_moved_over_0.15_angstrom": {"La1": [4.94, 6.14, 0.81], "La2": [3.13, 6.32, 4.06], "La3": [11.24, 0.46, 9.23], "La9": [11.36, 1.5, 5.78], "La10": [11.29, 10.29, 11.34], "La11": [7.32, 8.9, 0.11], "La14": [5.33, 11.7, 13.28], "La15": [9.07, 0.59, 11.65], "La16": [6.15, 2.79, 1.35], "La18": [8.64, 11.04, 5.42], "La19": [4.52, 0.43, 8.02], "La20": [2.98, 0.21, 4.74], "La21": [10.31, 9.44, 7.97], "La22": [5.14, 3.26, 4.46], "La23": [7.67, 7.03, 9.14], "La24": [2.44, 2.92, 2.11], "La25": [2.42, 9.62, 0.48], "La26": [1.61, 9.64, 4.47], "La27": [8.31, 12.13, 1.73], "La29": [1.08, 7.11, 7.23], "La30": [11.24, 6.65, 11.22], "La32": [1.05, 3.19, 10.13], "La33": [7.04, 10.73, 9.33], "La34": [8.59, 3.0, 4.26], "La36": [5.27, 8.81, 6.64], "La37": [3.37, 6.32, 9.91], "La39": [11.74, 12.1, 2.3], "La42": [5.28, 9.21, 2.94], "O43": [1.46, 5.08, 2.86], "O45": [6.9, 1.33, 3.33], "O46": [3.38, 7.53, 1.99], "O47": [4.1, 1.52, 3.07], "O48": [1.13, 7.3, 4.72], "O49": [9.94, 9.23, 5.56], "O50": [9.43, 9.79, 0.58], "O51": [0.67, 5.0, 6.25], "O52": [6.7, 0.59, 0.37], "O54": [3.14, 7.95, 8.0], "O55": [6.0, 2.16, 9.0], "O56": [10.04, 3.49, 6.05], "O57": [3.63, 10.92, 2.5], "O59": [6.9, 3.3, 6.03], "O60": [11.34, 8.48, 9.77], "O62": [7.88, 9.39, 7.7], "O63": [3.12, 11.54, 6.15], "O64": [6.42, 3.66, 12.09], "O65": [1.66, 2.27, 4.68], "O66": [10.7, 6.92, 1.15], "O67": [4.05, 1.81, 6.21], "O68": [8.48, 3.24, 0.49], "O69": [10.16, 4.22, 2.98], "O70": [8.15, 4.48, 8.6], "O71": [12.8, 11.49, 9.81], "O72": [6.85, 9.23, 4.88], "O74": [4.01, 10.83, 11.74], "O75": [0.82, 9.49, 6.7], "O76": [3.63, 4.86, 11.83], "O77": [0.64, 9.52, 2.26], "O78": [9.98, 12.82, 6.56], "O79": [3.86, 8.55, 4.78], "O80": [7.12, 4.24, 2.98], "O81": [5.03, 10.68, 8.23], "O82": [4.29, 4.53, 2.51], "O83": [9.52, 6.81, 3.84], "O84": [7.2, 8.91, 10.45], "O85": [0.93, 12.02, 3.93], "O86": [9.88, 6.94, 7.61], "O88": [6.51, 10.7, 1.54], "O90": [9.68, 11.27, 9.58], "O91": [4.66, 8.57, 0.39], "O92": [0.75, 3.94, 0.03], "O95": [0.78, 11.16, -0.25], "O96": [9.58, 11.03, 3.28], "O97": [9.18, 1.85, 9.7], "O99": [3.09, 1.15, 9.85], "O100": [1.13, 5.67, 9.15], "O101": [10.74, 4.42, 10.53], "O102": [6.7, -0.11, 7.05], "O103": [5.73, 5.93, 9.65], "O104": [4.01, 4.82, 5.73], "O105": [12.13, 2.45, 8.31], "Au106": [6.75, 13.15, 4.5]}}, {"charge": "+1", "unpaired_electrons": 0, "carriers": "on or beside the defect", "lowest_of_the_charges_tried_at_fermi_levels": "above 1.10 eV and below 2.40 eV", "formation_energy_in_r2scan_ev": -0.09, "correction_included_in_hse06_ev": 0.27, "bonds_of_the_added_Au": "O at 2.01, O at 2.03 Å", "unpaired_electrons_tried_in_either_method": [0, 2], "starts": {"HSE06": 1, "r²SCAN": 19}, "largest_force_ev_per_angstrom": 0.007, "relaxed_positions_of_atoms_that_moved_over_0.15_angstrom": {"La1": [4.86, 6.34, 0.73], "La2": [3.12, 6.26, 4.0], "La3": [11.26, 0.47, 9.25], "La9": [11.33, 1.41, 5.76], "La10": [11.32, 10.29, 11.34], "La11": [7.24, 8.97, 0.05], "La14": [5.36, 11.73, 13.28], "La15": [9.08, 0.62, 11.67], "La16": [6.13, 2.89, 1.35], "La18": [8.65, 11.02, 5.41], "La19": [4.53, 0.44, 8.03], "La20": [2.98, 0.19, 4.73], "La21": [10.35, 9.48, 7.95], "La22": [5.13, 3.24, 4.46], "La23": [7.68, 7.03, 9.11], "La24": [2.45, 2.92, 2.08], "La25": [2.58, 9.55, 0.44], "La26": [1.61, 9.58, 4.39], "La27": [8.35, 12.2, 1.76], "La29": [1.04, 7.1, 7.19], "La30": [11.22, 6.68, 11.22], "La32": [1.05, 3.21, 10.17], "La34": [8.58, 3.0, 4.29], "La37": [3.33, 6.32, 9.86], "La39": [11.79, 12.04, 2.26], "La40": [8.0, 1.95, 7.76], "La42": [5.35, 9.22, 2.9], "O44": [10.17, 1.31, 3.69], "O45": [6.89, 1.36, 3.39], "O46": [3.06, 7.3, 1.92], "O47": [4.09, 1.5, 3.07], "O49": [9.98, 9.23, 5.53], "O50": [9.47, 9.8, 0.54], "O51": [0.62, 4.95, 6.24], "O52": [6.73, 0.66, 0.42], "O56": [9.93, 3.31, 6.2], "O57": [3.64, 10.88, 2.47], "O59": [6.87, 3.31, 6.05], "O60": [11.37, 8.5, 9.73], "O61": [6.88, 7.37, 1.83], "O62": [7.94, 9.47, 7.58], "O63": [3.15, 11.56, 6.15], "O65": [1.63, 2.2, 4.74], "O66": [10.68, 6.91, 1.13], "O67": [4.05, 1.78, 6.21], "O68": [8.47, 3.29, 0.5], "O70": [8.15, 4.52, 8.62], "O71": [12.83, 11.5, 9.79], "O72": [6.86, 9.24, 4.85], "O74": [4.07, 10.87, 11.71], "O75": [0.84, 9.48, 6.66], "O76": [3.59, 4.87, 11.77], "O77": [0.64, 9.5, 2.22], "O78": [10.02, 12.76, 6.58], "O79": [3.88, 8.52, 4.69], "O80": [7.12, 4.26, 3.03], "O82": [4.29, 4.5, 2.52], "O84": [7.35, 8.99, 10.33], "O85": [0.94, 11.96, 3.91], "O86": [9.9, 6.94, 7.6], "O88": [6.56, 10.77, 1.59], "O90": [9.72, 11.32, 9.57], "O91": [4.85, 8.66, 0.35], "O95": [0.85, 11.12, -0.29], "O96": [9.6, 11.03, 3.26], "O100": [1.1, 5.66, 9.11], "O102": [6.74, -0.12, 7.12], "O103": [5.71, 5.97, 9.63], "O104": [4.0, 4.79, 5.75], "O105": [12.15, 2.48, 8.39], "Au106": [6.76, 13.15, 4.55]}}, {"charge": "0", "unpaired_electrons": 1, "carriers": "on or beside the defect", "formation_energy_in_r2scan_ev": 2.02, "bonds_of_the_added_Au": "O at 2.14, La at 3.02, La at 3.21 Å", "atoms_with_most_spin": [{"atom": "Au106", "spin": 0.51}, {"atom": "O45", "spin": 0.2, "from_the_added_atom_angstrom": 2.1, "bonds": "Au at 2.14, La at 2.42, La at 2.43, La at 2.59, La at 2.82 Å"}], "unpaired_electrons_tried_in_either_method": [1], "starts": {"HSE06": 2, "r²SCAN": 19}, "largest_force_ev_per_angstrom": 0.007, "relaxed_positions_of_atoms_that_moved_over_0.15_angstrom": {"La1": [4.83, 6.33, 0.76], "La2": [3.09, 6.21, 4.02], "La3": [11.29, 0.48, 9.23], "La9": [11.36, 1.45, 5.72], "La10": [11.31, 10.3, 11.32], "La11": [7.21, 8.95, 0.03], "La14": [5.35, 11.72, 13.23], "La15": [9.06, 0.61, 11.62], "La16": [6.14, 2.88, 1.35], "La18": [8.48, 11.07, 5.48], "La20": [2.98, 0.15, 4.74], "La21": [10.34, 9.52, 7.92], "La22": [5.18, 3.17, 4.5], "La23": [7.7, 7.05, 9.09], "La24": [2.46, 2.9, 2.11], "La25": [2.57, 9.54, 0.44], "La26": [1.6, 9.55, 4.36], "La27": [8.36, 12.14, 1.69], "La29": [1.0, 7.09, 7.18], "La30": [11.21, 6.69, 11.21], "La32": [1.04, 3.26, 10.16], "La34": [8.59, 2.98, 4.26], "La35": [11.36, 5.43, 4.67], "La36": [5.21, 8.66, 6.6], "La37": [3.33, 6.31, 9.87], "La39": [11.79, 12.05, 2.25], "La42": [5.35, 9.25, 2.93], "O45": [7.02, 1.4, 3.29], "O46": [3.02, 7.28, 1.94], "O47": [4.13, 1.47, 3.06], "O49": [9.9, 9.33, 5.52], "O50": [9.41, 9.9, 0.59], "O52": [6.69, 0.66, 0.34], "O56": [10.11, 3.5, 6.02], "O59": [6.94, 3.18, 6.05], "O60": [11.33, 8.51, 9.73], "O61": [6.84, 7.4, 1.87], "O62": [7.94, 9.35, 7.59], "O63": [3.13, 11.59, 6.17], "O65": [1.69, 2.2, 4.71], "O66": [10.64, 6.97, 1.13], "O67": [4.09, 1.76, 6.23], "O68": [8.46, 3.28, 0.46], "O69": [10.13, 4.23, 2.95], "O70": [8.2, 4.58, 8.6], "O71": [12.83, 11.5, 9.79], "O72": [6.83, 9.23, 4.87], "O74": [4.05, 10.84, 11.69], "O76": [3.58, 4.87, 11.78], "O77": [0.59, 9.5, 2.22], "O78": [10.03, 12.86, 6.52], "O79": [3.86, 8.47, 4.69], "O80": [7.14, 4.26, 3.02], "O82": [4.29, 4.47, 2.55], "O84": [7.41, 8.96, 10.33], "O85": [0.94, 11.97, 3.88], "O86": [10.01, 6.93, 7.53], "O87": [9.87, 0.26, 0.84], "O88": [6.52, 10.76, 1.52], "O90": [9.79, 11.34, 9.54], "O91": [4.8, 8.62, 0.3], "O92": [0.78, 3.9, 0.05], "O94": [6.52, 6.79, 6.91], "O95": [0.84, 11.11, -0.3], "O96": [9.53, 11.09, 3.31], "O98": [11.65, 1.45, 11.33], "O102": [6.97, -0.27, 7.88], "O103": [5.7, 6.0, 9.58], "O104": [4.06, 4.75, 5.76], "O105": [12.17, 2.5, 8.37], "Au106": [6.34, 12.72, 4.12]}}, {"charge": "−1", "unpaired_electrons": 0, "carriers": "on or beside the defect", "lowest_of_the_charges_tried_at_fermi_levels": "above 2.40 eV", "formation_energy_in_r2scan_ev": 3.12, "correction_included_in_hse06_ev": -0.15, "bonds_of_the_added_Au": "La at 2.98, La at 3.17, La at 3.22, La at 3.31, La at 3.50, La at 3.60 Å", "unpaired_electrons_tried_in_either_method": [0], "starts": {"HSE06": 2, "r²SCAN": 19}, "largest_force_ev_per_angstrom": 0.015, "relaxed_positions_of_atoms_that_moved_over_0.15_angstrom": {"La1": [4.84, 6.41, 0.65], "La2": [3.14, 6.2, 4.0], "La3": [11.24, 0.48, 9.31], "La4": [10.27, 8.89, 2.77], "La8": [8.63, 5.76, 1.96], "La9": [11.34, 1.42, 5.75], "La10": [11.29, 10.33, 11.36], "La11": [7.27, 8.97, 0.05], "La13": [5.73, 4.55, 7.72], "La14": [5.46, 11.77, 13.16], "La15": [8.9, 0.59, 11.71], "La16": [6.04, 3.05, 1.4], "La17": [10.79, 2.62, 1.3], "La18": [8.44, 11.03, 5.6], "La20": [3.0, 0.13, 4.71], "La21": [10.28, 9.53, 7.99], "La22": [5.16, 3.08, 4.55], "La23": [7.7, 7.03, 9.1], "La25": [2.6, 9.57, 0.45], "La26": [1.63, 9.55, 4.4], "La27": [8.42, 12.09, 1.83], "La29": [0.96, 7.09, 7.16], "La30": [11.21, 6.69, 11.22], "La33": [6.94, 10.82, 9.32], "La34": [8.54, 2.89, 4.17], "La35": [11.36, 5.36, 4.65], "La36": [5.22, 8.66, 6.63], "La37": [3.31, 6.33, 9.85], "La39": [11.81, 12.04, 2.27], "La42": [5.4, 9.3, 2.98], "O45": [7.18, 1.5, 2.66], "O46": [3.07, 7.29, 1.92], "O47": [4.14, 1.47, 3.05], "O49": [9.9, 9.27, 5.57], "O50": [9.46, 9.9, 0.67], "O52": [6.42, 0.28, -0.39], "O56": [10.09, 3.46, 5.97], "O59": [6.94, 3.1, 6.03], "O60": [11.28, 8.53, 9.78], "O61": [6.82, 7.43, 1.86], "O62": [7.93, 9.32, 7.61], "O63": [3.13, 11.5, 6.12], "O65": [1.66, 2.2, 4.67], "O66": [10.65, 6.97, 1.15], "O67": [4.02, 1.75, 6.25], "O69": [10.11, 4.19, 2.95], "O70": [8.18, 4.52, 8.58], "O71": [12.84, 11.49, 9.82], "O72": [6.84, 9.18, 4.9], "O74": [4.06, 10.87, 11.73], "O75": [0.78, 9.47, 6.64], "O77": [0.63, 9.5, 2.25], "O78": [10.01, 12.84, 6.56], "O79": [3.89, 8.46, 4.69], "O80": [7.13, 4.33, 3.07], "O82": [4.3, 4.43, 2.55], "O83": [9.55, 6.81, 3.85], "O84": [7.51, 8.93, 10.34], "O85": [0.96, 11.96, 3.89], "O86": [10.0, 6.89, 7.58], "O88": [6.55, 10.76, 1.48], "O90": [9.82, 11.38, 9.61], "O91": [4.81, 8.63, 0.15], "O92": [0.73, 3.94, 0.06], "O94": [6.5, 6.77, 6.92], "O95": [0.85, 11.12, -0.27], "O96": [9.57, 11.04, 3.43], "O97": [9.2, 1.86, 9.77], "O98": [11.73, 1.47, 11.35], "O99": [3.29, 0.99, 9.8], "O101": [10.75, 4.45, 10.53], "O102": [6.98, -0.3, 8.05], "O103": [5.69, 5.99, 9.57], "O105": [12.14, 2.5, 8.37], "Au106": [6.3, 12.56, 4.21]}}]}